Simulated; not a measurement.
{"formula": "Ba2LaTaO6", "space_group": "C2/m", "property": "point defect", "of": {"defect": "Ti on Ta's site"}, "method": {"name": "r²SCAN supercell at one k-point, searched from several starting structures in PBEsol, corrected for its size, and set against HSE06's band edges", "program": "VASP 6.6.1, with our DFT code for the band edges and the permittivity, and pydefect 0.10.1 for the correction", "known_error": "Twenty-four acceptors' levels were 0.26 eV from measured ones on average, and mostly too deep, and localised holes were up to 0.8 eV too deep; formation energies were 0.5 eV off for Schottky and Frenkel pairs, nearly all in halides, and a like calculation of neutral oxygen vacancies was 0.8 eV off."}, "notes": ["Charges from +3 to −2 were calculated, in a supercell of 60 atoms whose images lie 10.5 Å apart. There, at one mean-value k-point, away from Γ, VASP relaxed 19 defect structures with PBEsol, and then, with r²SCAN, the best at each charge that the defect held. A relaxation stops, often at its first step in the second functional, once it is predicted to gain under 4 meV more in the first or 8 meV in the second, and that gain is counted. One that runs out of steps may have up to 50 meV left. The size correction (after Kumagai and Oba) uses a static permittivity of 30 to 48 by axis.", "The remaining notes are on the crystal's structure and ground state.", "In a wide-gap oxide of Ti, V, Nb, Ta, Mo or W, the gap in r²SCAN is typically 0 to 15% below the measured edge of absorption, by our tests."], "caution": "Some of these results are doubtful; see the notes after them.", "values": {"host_band_gap_eV": 5.1, "stable_charges": null, "transition_levels": [{"charges": "0/-1", "above_valence_band_eV": null, "below_conduction_band_eV": null}, {"charges": "-1/-2", "above_valence_band_eV": 5.0, "below_conduction_band_eV": 0.1}], "formation_energy_with_fermi_level_at_valence_band_top_eV": {"0": null, "-1": 2.68, "-2": 7.68}, "formation_energy_with_fermi_level_in_mid_gap_eV": 0.13, "growth_for_these_energies": {"favours_the_defect": "most", "chemical_potentials_from_elements_at_0_K_eV": {"Ti": -9.58, "Ta": -10.58}, "in_equilibrium_with": ["O₂ gas at 1000 K and 1 bar", "solid La₂O₃ from the Materials Project", "solid Ba₂TiO₄ from the Materials Project"]}, "unpaired_electrons": {"0": 1, "-1": 0, "-2": 1}}, "structure": {"cell": {"a": 10.533, "b": 6.094, "c": 6.169, "beta": 125.14}, "sites": [["Ba", "4i", 0.2479, 0, 0.7412], ["La", "2a", 0, 0, 0], ["Ta", "2d", 0, 0.5, 0.5], ["O", "4i", 0.2738, 0, 0.2023], ["O", "8j", 0.0394, 0.269, 0.3145]], "relaxed_in": "r²SCAN", "starting_structure": "a calculated one from the Materials Project"}, "ground_state": {"method": "r²SCAN", "program": "our DFT code", "energy_above_hull_meV_per_atom": 0, "magnetic_order": "none"}, "notes_on_the_results": {"notes": ["Aligned by the mean electrostatic potential, HSE06's valence-band top lies 0.72 eV below r²SCAN's, and its conduction-band bottom 0.24 eV above r²SCAN's, whose gap is 4.14 eV with the supercell's settings. These values leave out spin–orbit coupling, which hardly changes the ground state's gap. Unless it is said below, a deep level stays put while those edges move, so its depth changes by that edge's shift.", "At a charge of −1, it has 6 O at 2.00 Å, where Ta had 6 O at 2.00 Å. At a charge of −2, with one unpaired electron and 81% of the atoms' spin on one Ti, it has 6 O at 2.04 to 2.09 Å, where Ta had 6 O at 2.00 Å. At a charge of +1, it has 6 O at 1.85 to 2.13 Å, where Ta had 6 O at 2.00 Å, and one O atom has moved 1.0 Å off its site, and two O have formed a bond of 1.51 Å.", "The following capture's numbers are only for information, and aren't settled, since the energy of one of its two charges isn't. At a charge of 0 the defect can capture an electron from the conduction-band bottom, which frees 3.98 eV. The atoms then move, by 3.6 amu^½ Å in mass-weighted distance, and give 1.32 eV to phonons, so the emission peaks at 2.65 eV. Of that relaxation, 0.37 eV is the correction for the cell's size, mostly for the ions' polarisation beyond it. The motion and its forces are only those within the cell. By the forces that set off that motion, the phonons' mean energy is 53 meV, and so the Huang–Rhys factor is 25. That makes the band 0.63 eV wide at half its height in the cold, and 0.71 eV at 300 K. The two states' parabolas cross 1.3 eV up, which is the classical barrier to capture without light. Any error in HSE06's gap passes into these energies. This capture is at the level (0/−1), 1.12 eV above the valence-band top and 3.98 eV below the conduction-band bottom. That isn't among the levels above, since the state at a charge of 0 misses being stable by 0.11 eV where it comes nearest. In that state the hole traps itself. It is shared by two O, which close from 2.82 to 2.37 Å and hold 46% and 36% of its orbital.", "Where Ti has a partly filled d or f shell, its levels are less sure, since r²SCAN misplaces such a shell. That near the conduction-band bottom, and at so high a charge, (−1/−2) may not lie in the gap at all, given the error of the correction for the cell's size.", "At a charge of +1, but for the move of the valence-band top to HSE06's, holes are bound hardly more deeply than in the perfect crystal, if at all, and may lie on the host. So that charge isn't counted. The charge 0 misses being stable by 0.11 eV. But its hole is taken to move with the valence-band top from r²SCAN to HSE06, which adds 0.72 eV, while those at +1 aren't, in much the same structure. So it may be stable, and its energy and levels aren't settled. Whether a charge more positive than 0 is stable isn't known, since that turns on an energy that this method can't give.", "These numbers aren't settled, and are only for information. The charges that came out stable are +1, −1 and −2. With the Fermi level at the valence-band top, the formation energy came out at 0.31 eV at a charge of +2, 0.22 eV at +1 and 1.56 eV at 0. A localised carrier's energy is from an orbital of the distorted cell without it, and moves with its band edge from r²SCAN to HSE06. Counted from the valence-band top, the runs put the level (+1/−1) at 1.23 eV.", "O₂ is taken as no richer than at 1000 K and 1 bar, and all else is at 0 K. With the Fermi level less than 2.41 eV below the conduction-band bottom its energy is below zero, so it would form until it had pushed the Fermi level back.", "The level (−1/−2) lies inside r²SCAN's own conduction band, and would leave the gap if it moved with that edge to HSE06's. This Ti has no valence electron left to give once the defect's charge is −1, so at +1 the further holes are on the host's atoms. Only the nearest neighbours are listed, so longer bonds may be left out. In such a compound of Ta, HSE06's gap may be too wide as well as too narrow, and the levels' depths err with it. The edges' error also passes into the formation energies of charged states, and of those with a shallow or localised carrier."]}, "run_times": {"this_property": ["Our DFT code, r²SCAN single point (10 atoms, 60 k-points): 7 s on 4 vCPUs (AMD EPYC).", "Our DFT code, HSE06 single point with band energies (10 atoms, 3×3×3 k-mesh, bands at 8 k-points): 31 s on 16 vCPUs (AMD EPYC).", "Our DFT code, r²SCAN single point with band energies (10 atoms, 5×5×5 k-mesh, bands at 4 k-points): 15 s on 4 vCPUs (Intel Xeon).", "Our DFT code, r²SCAN DFPT Γ-point phonons, permittivity and Born charges with their ground state (10 atoms, 60 k-points, further k-points of its own for the field's response): 18 s on 16 vCPUs (AMD EPYC).", "pydefect, finite-size charge corrections, 24 runs: 2 to 3 s each on 4 vCPUs, summing to 53 s.", "Its runs, timed or not, include those on the perfect crystal, and any on an element, but not those behind its hull of competing phases."]}}